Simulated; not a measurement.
{"material": "Au(111) on SnO₂(100) (rutile structure)", "family": "metal films on oxides and halides", "design": {"metal": "Au(111)", "substrate": "SnO2(100)"}, "interface": "Au(111) on SnO₂(100) (rutile structure)", "metal_structure": "fcc", "model": "A clean film on a clean face, at 0 K. It is strained to a common cell with at least six of its atoms to a layer, and never to a smaller one or a multiple of that, even where the two lattices match, so it usually meets the face at many different sites. The work of adhesion is the work to part them, or twice the metal's surface energy if that is less. The contact angle follows from it by the Young–Dupré equation.", "method": "r²SCAN+rVV10 with PAW at 450 eV, in the DFT code. The learned potential PET-MAD searched for the face's reconstruction and the film's placing, and DFT relaxed the lowest that it found, with the ceramic's lower half held and the film's outer layers rigid. There is no dipole correction. Each material's crystal and surface energy, and an insulator's band edges, were calculated once beforehand, and aren't among this design's timed runs.", "check_against_measurements": {"summary": "The work of adhesion was compared with published wetting, mostly read at second hand (Harding 1970, Ogino 1973, Li 1992, Gladkikh 2015, and others). Nearly all is of liquid drops, whose works were divided by 0.78, the median ratio of the liquids' measured tensions to the calculated surface energies. On 46 pairs, changes were 0.73 J/m² off, against 0.84 for predicting none, but changes of substrate alone were no better than predicting none, and Fe, Co and Ni on silica came out about 1 J/m² too low. So the least change is supported only for a change of metal. A single contact angle, fitted to all pairs, does better, at 0.60. Pairs that reacted in the laboratory were left out, though some are allowed here, such as Ti on MgO. The angle was not scored, and the height and the barrier are unchecked. Three pairs that were found later, on Y₂O₃ and BaTiO₃, were missed by 0.4 to 0.6 J/m², and leave those figures nearly as they are. Only 16 of the listed crystals were compared, so the rest are unchecked, as are films of Sb, Bi and compounds.", "properties": {"work of adhesion": {"bar": "missed, with an error in a change of 0.73 J/m² where at most 0.45 was allowed, and 73% of signs right where 80% were needed", "least_change_taken_as_resolved": "0.8 J/m²"}}, "failed": {"a work of adhesion's change between two substrates": "an error in a change of 0.68 J/m², against a bar of 0.45 and 0.60 for predicting no change"}}, "warnings": ["A barrier below about 1 eV may be no barrier at all, since r²SCAN's Fermi level stops near its own conduction edge, which lies up to 0.8 eV below HSE06's."], "caution": "Some of these results are doubtful; see the notes after them.", "work_of_adhesion_J_per_m2": 0.76, "work_to_part_J_per_m2": 0.76, "work_to_part_before_sides_relax_J_per_m2": 0.99, "work_to_part_by_PET_MAD_J_per_m2": 0.3, "given_back_as_sides_relax_J_per_m2": {"film": 0.04, "ceramic": 0.18}, "contact_angle_degrees": 112, "metal_surface_energy_J_per_m2": 1.22, "ceramic_surface_energy_mean_of_both_faces_J_per_m2": 1.69, "first_layer_above_highest_ceramic_atom_angstrom": 2.07, "first_layer_to_nearest_ceramic_atom": {"Au–O": {"least_angstrom": 2.28, "mean_angstrom": 2.72, "film_atoms": 10, "film_atoms_near_the_least": 5, "near_means_within_angstrom": 0.35}, "Au–Sn": {"least_angstrom": 2.82, "mean_angstrom": 3.5, "film_atoms": 10, "film_atoms_near_the_least": 1, "near_means_within_angstrom": 0.35}}, "in_the_top_angstrom_of_a_cell_of_the_bare_face": "1 O", "area_angstrom2": 75.9, "film_principal_strains": [0.0454, -0.003], "angle_as_laid_between_film_shortest_in_plane_bond_and_face_shortest_repeat_degrees": 18.3, "k_mesh": [4, 3, 1], "electron_barrier_with_HSE06_edges_eV": -0.33, "ceramic_HSE06_gap_on_its_mesh_eV": 2.92, "barrier_range_over_the_middle_atoms_eV": 0.22, "barrier_definition": "The bulk's HSE06 conduction edge, lined up on the electrostatic potential at the slab's middle atoms, less the slab's r²SCAN+rVV10 Fermi level. The range is the span of those atoms' line-ups. That span is between single sites of a thin, relaxed slab, and isn't the mean's error. In 173 test designs the innermost atoms alone moved the mean by at most about 0.25 eV.", "bulk_HSE06_and_r2SCAN_edges_seconds_on_16_CPUs": 33, "structure_relaxed_by_PET_MAD": {"cell_angstrom": [[-4.746, -6.395, 0.0], [9.492, -3.197, 0.0], [0.0, 0.0, 29.788]], "elements": ["O", "O", "O", "O", "O", "Sn", "Sn", "Sn", "Sn", "Sn", "O", "O", "O", "O", "O", "O", "O", "O", "O", "O", "Sn", "Sn", "Sn", "Sn", "Sn", "O", "O", "O", "O", "O", "O", "O", "O", "O", "O", "Sn", "Sn", "Sn", "Sn", "Sn", "O", "O", "O", "O", "O", "O", "O", "O", "O", "O", "Sn", "Sn", "Sn", "Sn", "Sn", "O", "O", "O", "O", "O", "Au", "Au", "Au", "Au", "Au", "Au", "Au", "Au", "Au", "Au", "Au", "Au", "Au", "Au", "Au", "Au", "Au", "Au", "Au", "Au", "Au", "Au", "Au", "Au", "Au", "Au", "Au", "Au", "Au", "Au", "Au", "Au", "Au", "Au", "Au", "Au", "Au", "Au", "Au", "Au"], "positions_angstrom": [[0.672, -4.796, 5.5], [5.417, -7.993, 5.5], [0.672, -1.598, 5.5], [5.417, -4.796, 5.5], [0.672, -7.993, 5.5], [4.809, -6.394, 6.531], [0.063, -6.394, 6.531], [4.809, -3.197, 6.531], [0.063, -3.197, 6.531], [-4.683, -6.394, 6.531], [3.701, -4.796, 7.392], [-1.045, -4.796, 7.392], [3.701, -1.598, 7.392], [-1.045, -1.598, 7.392], [3.701, -7.993, 7.392], [1.403, -6.395, 8.046], [-3.343, -6.395, 8.046], [1.403, -3.197, 8.046], [6.149, -6.395, 8.046], [6.149, -3.197, 8.046], [2.372, -4.796, 8.936], [-2.374, -4.796, 8.936], [2.372, -1.599, 8.936], [7.118, -4.796, 8.936], [2.372, -7.994, 8.936], [3.295, -6.395, 9.857], [-1.451, -6.395, 9.857], [3.295, -3.197, 9.857], [-1.451, -3.197, 9.857], [8.041, -3.197, 9.857], [0.952, -4.792, 10.456], [5.701, -7.992, 10.466], [0.959, -1.592, 10.465], [5.697, -4.799, 10.462], [0.948, -7.996, 10.453], [4.735, -6.395, 11.321], [-0.018, -6.396, 11.302], [4.731, -3.2, 11.309], [-0.016, -3.195, 11.307], [9.48, -3.193, 11.318], [3.774, -4.798, 12.252], [-0.97, -4.798, 12.235], [3.772, -1.604, 12.239], [-0.967, -1.592, 12.234], [3.774, -7.988, 12.25], [1.303, -6.4, 12.875], [-3.442, -6.382, 12.927], [1.304, -3.194, 12.895], [6.046, -6.394, 12.925], [6.043, -3.201, 12.897], [2.372, -4.799, 13.695], [-2.319, -4.79, 13.735], [2.394, -1.594, 13.705], [7.158, -4.792, 13.715], [2.381, -7.995, 13.708], [2.897, -6.384, 14.85], [-1.688, -6.417, 14.798], [2.957, -3.206, 14.821], [-1.671, -3.187, 14.782], [7.738, -3.182, 14.806], [1.012, -9.062, 17.242], [1.964, -6.21, 17.2], [-1.814, -9.685, 17.197], [3.877, -8.459, 17.247], [0.087, -11.928, 17.244], [5.731, -10.684, 17.249], [6.646, -7.783, 17.249], [2.9, -11.321, 17.288], [8.602, -9.964, 17.171], [4.809, -13.534, 17.238], [-0.243, -10.244, 19.577], [0.712, -7.341, 19.535], [-3.052, -10.891, 19.541], [2.611, -9.609, 19.604], [3.562, -6.746, 19.579], [4.532, -11.862, 19.609], [5.474, -8.981, 19.604], [1.667, -12.493, 19.612], [7.387, -11.216, 19.558], [8.317, -8.341, 19.581], [-1.461, -11.442, 21.92], [-0.511, -8.564, 21.92], [0.438, -5.686, 21.92], [1.387, -10.802, 21.92], [2.336, -7.924, 21.92], [3.285, -13.04, 21.92], [4.234, -10.163, 21.92], [5.184, -7.285, 21.92], [6.133, -12.401, 21.92], [7.082, -9.523, 21.92], [1.07, -9.097, 24.288], [2.02, -6.219, 24.288], [-1.777, -9.736, 24.288], [3.918, -8.457, 24.288], [0.121, -11.974, 24.288], [5.816, -10.696, 24.288], [6.766, -7.818, 24.288], [2.969, -11.335, 24.288], [8.664, -10.056, 24.288], [4.867, -13.573, 24.288]]}, "structure_relaxed_by_DFT": {"cell_angstrom": [[-4.746, -6.395, 0.0], [9.492, -3.197, 0.0], [0.0, 0.0, 29.788]], "elements": ["O", "O", "O", "O", "O", "Sn", "Sn", "Sn", "Sn", "Sn", "O", "O", "O", "O", "O", "O", "O", "O", "O", "O", "Sn", "Sn", "Sn", "Sn", "Sn", "O", "O", "O", "O", "O", "O", "O", "O", "O", "O", "Sn", "Sn", "Sn", "Sn", "Sn", "O", "O", "O", "O", "O", "O", "O", "O", "O", "O", "Sn", "Sn", "Sn", "Sn", "Sn", "O", "O", "O", "O", "O", "Au", "Au", "Au", "Au", "Au", "Au", "Au", "Au", "Au", "Au", "Au", "Au", "Au", "Au", "Au", "Au", "Au", "Au", "Au", "Au", "Au", "Au", "Au", "Au", "Au", "Au", "Au", "Au", "Au", "Au", "Au", "Au", "Au", "Au", "Au", "Au", "Au", "Au", "Au", "Au"], "positions_angstrom": [[0.672, -4.796, 5.5], [5.417, -7.993, 5.5], [0.672, -1.598, 5.5], [5.417, -4.796, 5.5], [0.672, -7.993, 5.5], [4.809, -6.394, 6.531], [0.063, -6.394, 6.531], [4.809, -3.197, 6.531], [0.063, -3.197, 6.531], [-4.683, -6.394, 6.531], [3.701, -4.796, 7.392], [-1.045, -4.796, 7.392], [3.701, -1.598, 7.392], [-1.045, -1.598, 7.392], [3.701, -7.993, 7.392], [1.403, -6.395, 8.046], [-3.343, -6.395, 8.046], [1.403, -3.197, 8.046], [6.149, -6.395, 8.046], [6.149, -3.197, 8.046], [2.372, -4.796, 8.936], [-2.374, -4.796, 8.936], [2.372, -1.599, 8.936], [7.118, -4.796, 8.936], [2.372, -7.994, 8.936], [3.295, -6.395, 9.857], [-1.451, -6.395, 9.857], [3.295, -3.197, 9.857], [-1.451, -3.197, 9.857], [8.041, -3.197, 9.857], [0.931, -4.795, 10.434], [5.704, -7.986, 10.425], [0.952, -1.603, 10.43], [5.702, -4.788, 10.424], [0.941, -7.972, 10.427], [4.771, -6.386, 11.319], [-0.054, -6.381, 11.333], [4.745, -3.182, 11.297], [-0.034, -3.202, 11.325], [9.516, -3.188, 11.318], [3.772, -4.792, 12.16], [-1.021, -4.782, 12.229], [3.734, -1.616, 12.164], [-0.987, -1.565, 12.15], [3.781, -7.973, 12.179], [1.314, -6.386, 12.855], [-3.421, -6.378, 12.932], [1.303, -3.193, 12.88], [6.074, -6.359, 12.933], [6.056, -3.179, 12.884], [2.4, -4.784, 13.618], [-2.315, -4.772, 13.861], [2.398, -1.589, 13.698], [7.194, -4.762, 13.674], [2.404, -7.964, 13.647], [3.113, -6.351, 14.68], [-1.321, -6.473, 14.543], [3.203, -3.227, 14.609], [-1.367, -3.087, 14.6], [7.948, -3.12, 14.633], [0.965, -9.158, 16.766], [1.894, -6.326, 16.804], [-1.815, -9.823, 16.859], [3.793, -8.653, 16.816], [0.104, -12.019, 16.731], [5.754, -10.823, 16.627], [6.474, -7.97, 16.592], [2.869, -11.496, 16.845], [8.601, -10.029, 16.764], [4.865, -13.598, 16.725], [-0.239, -10.374, 19.087], [0.675, -7.446, 19.06], [-3.092, -10.986, 19.071], [2.584, -9.731, 19.091], [3.57, -6.861, 19.035], [4.54, -11.92, 19.067], [5.47, -9.091, 19.053], [1.639, -12.644, 19.075], [7.363, -11.256, 19.056], [8.285, -8.366, 19.025], [-1.482, -11.511, 21.353], [-0.533, -8.633, 21.353], [0.416, -5.755, 21.353], [1.365, -10.871, 21.353], [2.314, -7.994, 21.353], [3.264, -13.109, 21.353], [4.213, -10.232, 21.353], [5.162, -7.354, 21.353], [6.111, -12.47, 21.353], [7.06, -9.592, 21.353], [1.049, -9.166, 23.721], [1.998, -6.288, 23.721], [-1.799, -9.805, 23.721], [3.896, -8.526, 23.721], [0.1, -12.044, 23.721], [5.795, -10.765, 23.721], [6.744, -7.887, 23.721], [2.947, -11.404, 23.721], [8.642, -10.125, 23.721], [4.846, -13.642, 23.721]]}, "notes_on_the_results": {"known_limit": "The size of a negative barrier is unsure. Such a value says only that this method finds no barrier, with r²SCAN+rVV10's Fermi level above even HSE06's bulk conduction edge. Electrons can then enter the ceramic and bend its bands over 1 to 3 nm, so the value depends on the depth at which it's read, which here is the middle of a thin slab. On TiO₂ and titanates, and less so on NaTaO₃ and WO₃, a negative value may come more from the line-up than from bending, as it depends on which atoms place the edge. Which atoms place the edge correctly wasn't established."}, "run_times": ["search of a film's placings with PET-MAD (100 atoms): 40 s on 16 vCPUs (AMD EPYC).", "r²SCAN+rVV10 relaxation of a slab, 5 runs (40 to 100 atoms): 49 to 598 s each on 16 vCPUs (AMD EPYC, Intel Xeon).", "r²SCAN+rVV10 levels of a slab (100 atoms): 93 s on 16 vCPUs (AMD EPYC)."]}